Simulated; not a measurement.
{"formula": "VAu8", "space_group": "I4/mmm", "property": "altermagnetism and spin splitting", "method": {"name": "r²SCAN", "program": "dft", "known_error": "Its classing of a given order agreed with a second analysis for all 137 antiferromagnets in our tests, so it is as sure as the calculated order and structure."}, "notes": ["These values belong to the calculated collinear order, which may well not be the real one, and another order would have others.", "The values leave out spin–orbit coupling.", "The remaining notes are on the crystal's structure and ground state.", "r²SCAN can give a metal moments that are too large, or that the real one lacks, and can choose the wrong order."], "caution": "The crystal's structure or ground state is in some doubt; see the notes after the results.", "values": {"is_altermagnet": false, "largest_spin_moment_within_a_sphere_μB": 2.53}, "structure": {"cell": {"a": 8.854, "c": 3.989}, "sites": [["V", "2a", 0, 0, 0], ["Au", "8h", 0.3377, 0.3377, 0], ["Au", "8i", 0.33, 0, 0]], "relaxed_in": "r²SCAN", "starting_structure": "a calculated one, made by putting other elements into a structure from the Materials Project or the Crystallography Open Database and relaxing it with the learned potential PET-OMat"}, "ground_state": {"method": "r²SCAN", "program": "dft", "energy_above_hull_meV_per_atom": 40, "magnetic_order": "antiferromagnetic", "kind_of_order_is_decided_in_this_method": false}, "notes_on_the_results": {"notes": ["In the calculated order, spins are opposed in all of the V–V pairs at 3.99 Å. The real crystal's pattern can be another.", "It isn't an altermagnet, since a translation takes one spin's atoms to the other's, which makes the two spins' bands the same at every k-point. None of the orders that were searched is one.", "The remaining notes are on the crystal's structure and ground state.", "The magnetic order is undecided, since the lowest states are too close to rank with confidence."]}}